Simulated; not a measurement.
{"formula": "Sc5Al2Bi2", "space_group": "Cmce", "property": "orbital make-up of the electronic states", "method": {"name": "r²SCAN, with Löwdin's projections of the states", "program": "our DFT code", "known_error": "In our tests on 61 crystals, our DFT code and VASP agreed within 0.05 eV on a centre and 1 point on a share nine times in ten, but another choice of orbitals often changes a share by 10 to 60% of itself, and typically moves a centre by 0.1 eV, or by 0.3 for an early metal's d and 0.7 for a metal's p."}, "notes": ["Our DFT code projects the states on free atoms' orbitals, made orthogonal by Löwdin's method, and our own script averages over energy, so counts and shares are approximate.", "A shell's centre is the mean energy of the middle 80% of its filled states, over all its element's atoms, and its marks are the means around their 10% and 90% points. Its count includes its share of the bonds, so a formally empty shell has one too.", "Energies are from the Fermi level, and states are counted down to −17 eV. A shell may have gaps between its marks, so its centre is a mean and needn't be a level. Weight in a distant band can pull a mark far out, and the centre too.", "Densities of states are of both spins, and are converged to about 5%, except beside narrow peaks and in dips. Those at the Fermi level are averaged over about 0.1 eV, so beside a steep edge they take in its tail.", "The rest of the states lies in shells that aren't named, such as most elements' outer s, or in no orbital, as between the atoms. Most metals' empty p shells aren't projected on, so their neighbours' counts and shares take in part of that weight.", "The d shell of Sc is wide enough to take in part of the neighbours' states, so its weight in the filled states and at the Fermi level can be too high.", "These states are calculated without spin–orbit coupling, which would split Bi 6p."], "values": {"filled_shells": {"Sc 3d": {"electrons_per_atom": 1.8, "centre_eV": -1.53, "lower_mark_eV": -4.4, "upper_mark_eV": -0.3}, "Al 3p": {"electrons_per_atom": 2.8, "centre_eV": -1.8, "lower_mark_eV": -4.6, "upper_mark_eV": -0.6}, "Bi 6s": {"electrons_per_atom": 1.7, "centre_eV": -11.18, "lower_mark_eV": -11.7, "upper_mark_eV": -9.4}, "Bi 6p": {"electrons_per_atom": 4.0, "centre_eV": -2.69, "lower_mark_eV": -4.2, "upper_mark_eV": -1.1}}, "states_at_the_fermi_level_per_eV_per_atom": 0.57, "mean_states_per_eV_per_atom_in_ranges_from_the_fermi_level": {"−1.5 to 0 eV": 0.71, "−0.3 to 0 eV": 0.43, "0 to 0.3 eV": 0.52, "0 to 1.5 eV": 0.81}, "shares_at_the_fermi_level_percent": {"Sc 3d": 81, "Al 3p": 10, "Bi 6p": 2, "the rest": 7}, "states_at_the_fermi_level_per_eV_per_atom_of_its_element": {"Sc 3d": 0.82, "Al 3p": 0.25, "Bi 6s": 0.003, "Bi 6p": 0.056}}, "structure": {"cell": {"a": 14.772, "b": 7.592, "c": 7.591}, "sites": [["Sc", "4a", 0, 0, 0], ["Sc", "16g", 0.1272, 0.1681, 0.3318], ["Al", "8f", 0, 0.1266, 0.6256], ["Bi", "8d", 0.2063, 0, 0]], "relaxed_in": "r²SCAN", "starting_structure": "a calculated one from the Alexandria database"}, "ground_state": {"method": "r²SCAN", "program": "our DFT code", "energy_above_hull_meV_per_atom": 0, "magnetic_order": "none"}, "notes_on_the_results": {"notes": ["Within 1.5 eV of the Fermi level the density of states, per eV and atom and averaged over about 0.1 eV, is highest (1.21) at +0.45 eV. It stays above half of that from +0.23 to +0.83 eV. Within 1.5 eV of the Fermi level it is lowest (0.22) at −0.25 eV."]}, "run_times": {"this_property": ["Our DFT code, r²SCAN single point with density of states (18 atoms, 180 k-points, 900-point k-mesh for the density of states): 56 s on 16 vCPUs (AMD EPYC)."]}}